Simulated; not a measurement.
{"formula": "AgZn2PuO6", "space_group": "P1", "property": "Bader charges", "method": {"name": "r²SCAN+U (U = 1 eV on Pu), with Bader's analysis of the density", "program": "our DFT code", "known_error": "In our tests on over 100 crystals, our DFT code's and VASP's mean charges of an element differed by 0.01 e in the median, and by about 0.3 e at most, in perchlorates, where our DFT code's match a calculation with all the electrons."}, "notes": ["Sites are numbered by element in the order of the structure's list, and are given only where an element's atoms differ by 0.05 e or more.", "A Bader charge is not an oxidation state: in a salt it's usually smaller, and in an alloy it also counts how the atoms share the space.", "Our own script averages the atoms' charges, and gives any maximum of the density on a bond between two like atoms of a non-metal or metalloid to those atoms.", "The values leave out spin–orbit coupling.", "The remaining notes are on the crystal's structure and ground state.", "r²SCAN+U can choose the wrong magnetic order, or give one to a crystal that really has none."], "caution": "The crystal's structure or ground state is in some doubt; see the notes after the results.", "values": {"mean_charges_e": {"Ag": 1.0, "Zn": 1.35, "Pu": 2.69, "O": -1.07}, "charges_of_unlike_sites_e": {"O1": -1.12, "O2": -0.91, "O3": -1.16, "O4": -1.17, "O5": -0.97, "O6": -1.06}, "mean_basin_volumes_Å3": {"Ag": 16.6, "Zn": 10.1, "Pu": 14.3, "O": 13.5}}, "structure": {"cell": {"a": 5.221, "b": 5.545, "c": 5.573, "alpha": 72.35, "beta": 64.96, "gamma": 66.07}, "sites": [["Ag", "1a", 0, 0, 0], ["Zn", "1a", 0.2519, 0.1152, 0.3952], ["Zn", "1a", 0.6801, 0.8173, 0.8142], ["Pu", "1a", 0.5068, 0.4945, 0.4826], ["O", "1a", 0.0975, 0.7945, 0.6854], ["O", "1a", 0.3315, 0.4873, 0.2605], ["O", "1a", 0.3787, 0.1206, 0.7034], ["O", "1a", 0.612, 0.857, 0.1859], ["O", "1a", 0.6876, 0.5015, 0.7055], ["O", "1a", 0.9169, 0.2311, 0.2743]], "relaxed_in": "r²SCAN+U (U = 1 eV on Pu)", "starting_structure": "a calculated one from the Alexandria database"}, "ground_state": {"method": "r²SCAN+U", "program": "our DFT code", "energy_above_hull_meV_per_atom": 137, "magnetic_order": "antiferromagnetic"}, "notes_on_the_results": {"notes": ["The remaining notes are on the crystal's structure and ground state.", "The ground state's moments on plutonium are the spins alone, without the orbital moments that spin–orbit coupling brings. The real moments on plutonium, and their order, may be quite different, or they may vanish.", "The crystal has moments on Ag, which has no U, and in our tests on such compounds the gap in r²SCAN+U was typically a third of HSE06's."]}, "run_times": {"this_property": ["Our DFT code, r²SCAN+U single point with Bader charges (20 atoms, 196 k-points, spin-polarised): 4.0 min on 16 vCPUs (Intel Xeon)."]}}